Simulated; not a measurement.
{"formula": "HfV2O7", "space_group": "Pa-3", "property": "point defect", "of": {"defect": "Hf vacancy"}, "method": {"name": "r²SCAN supercell at one k-point, searched from several starting structures in PBEsol, corrected for its size, and set against HSE06's band edges", "program": "VASP 6.6.1, with our DFT code for the band edges and the permittivity, and pydefect 0.10.1 for the correction", "known_error": "This sort of defect wasn't checked systematically, but donors' levels deeper than 0.1 eV were 0.4 eV from measured ones on average, and anion vacancies' 0.6 eV; formation energies were 0.5 eV off for Schottky and Frenkel pairs, nearly all in halides, and a like calculation of neutral oxygen vacancies was 0.8 eV off."}, "notes": ["O₂ is taken as no richer than at 1000 K and 1 bar, and all else is at 0 K.", "The remaining notes are on the crystal's structure and ground state.", "In our tests on thirteen oxides of pentavalent V, the gap in r²SCAN was from 13% narrower than the measured one to 30% wider, and more often wider."], "caution": "Some of these results are doubtful; see the notes after them.", "values": {"host_band_gap_eV": 4.14, "stable_charges": null, "transition_levels": [{"charges": "+3/+2", "above_valence_band_eV": null, "below_conduction_band_eV": null}, {"charges": "+2/+1", "above_valence_band_eV": null, "below_conduction_band_eV": null}, {"charges": "+1/0", "above_valence_band_eV": 1.44, "below_conduction_band_eV": 2.71}, {"charges": "0/-1", "above_valence_band_eV": 1.73, "below_conduction_band_eV": 2.42}, {"charges": "-1/-2", "above_valence_band_eV": null, "below_conduction_band_eV": null}, {"charges": "-2/-4", "above_valence_band_eV": null, "below_conduction_band_eV": null}], "formation_energy_with_fermi_level_at_valence_band_top_eV": {"+3": 3.68, "+2": null, "+1": 5.95, "0": 7.39, "-1": 9.11, "-2": null, "-4": 16.7}, "formation_energy_with_fermi_level_in_mid_gap_eV": null, "growth_for_these_energies": {"favours_the_defect": "most", "chemical_potentials_from_elements_at_0_K_eV": {"Hf": -9.62}, "in_equilibrium_with": ["O₂ gas at 1000 K and 1 bar", "solid V₂O₅ from our own calculations"]}, "opposite_growth": {"chemical_potentials_from_elements_at_0_K_eV": {"Hf": -7.43}, "in_equilibrium_with": ["solid HfO₂ from the Materials Project", "solid V₉O₁₇"], "adds_to_formation_energy_eV": 2.19}, "unpaired_electrons": {"+3": 1, "+1": 1, "0": 0, "-1": 1, "-2": 0, "-4": 0}}, "structure": {"cell": {"a": 8.874}, "sites": [["Hf", "4a", 0, 0, 0], ["V", "8c", 0.3854, 0.3854, 0.3854], ["O", "4b", 0.5, 0.5, 0.5], ["O", "24d", 0.0634, 0.7039, 0.4078]], "relaxed_in": "r²SCAN", "starting_structure": "a calculated one from the Materials Project"}, "ground_state": {"method": "r²SCAN", "program": "our DFT code", "energy_above_hull_meV_per_atom": 0, "magnetic_order": "none"}, "notes_on_the_results": {"notes": ["Charges from +4 to −4 were calculated, in a supercell of 80 atoms whose images lie 12.6 Å apart. There, at one mean-value k-point, away from Γ, VASP relaxed 55 defect structures with PBEsol, and then, with r²SCAN, the best at each charge that the defect held. A relaxation stops, often at its first step in the second functional, once it is predicted to gain under 4 meV more in the first or 8 meV in the second, and that gain is counted. One that runs out of steps may have up to 50 meV left. The size correction (after Kumagai and Oba) uses a static permittivity of 14.4.", "Aligned by the mean electrostatic potential, HSE06's valence-band top lies 0.68 eV below r²SCAN's, and its conduction-band bottom 0.47 eV above r²SCAN's, whose gap is 3.00 eV with the supercell's settings. These values leave out spin–orbit coupling, which hardly changes the ground state's gap. Unless it is said below, a deep level stays put while those edges move, so its depth changes by that edge's shift.", "The level (+2/+1) isn't given: a further electron may well be held like the one before it, but this method can't show how deeply. Whatever that state's energy, the charges +3 and +1 cross 1.14 eV above the valence-band top and 3.01 eV below the conduction-band bottom. The charge of +1 may not be stable at all, since the state at a charge of +2 may lie lower.", "At a charge of −4, its 6 nearest O (at first 2.06 Å away) move about 0.3 Å outwards. At a charge of −1, with one unpaired electron and 89% of the atoms' spin on two O, one O atom nearby moves 2.5 Å, into the empty site, and then has 1 O at 1.33 Å, while one other O atom moves 2.2 Å towards the site. At a charge of 0, one O atom nearby moves 2.5 Å, and then has 2 O at 1.46 Å, while one other O atom moves 2.2 Å towards the site. At a charge of +1, with one unpaired electron and 84% of the atoms' spin on three O, one O atom nearby moves 2.5 Å, and then has 2 O at 1.37 Å, while one other O atom moves 2.3 Å towards the site. At a charge of +3, with one unpaired electron and 86% of the atoms' spin on three O, one O atom nearby moves 2.3 Å towards the site, and then has 1 V at 1.60 Å, while one other O atom moves 2.1 Å, and 5 atoms have between them formed 3 O–O bonds of 1.34 to 1.39 Å.", "At a charge of −2 it or the atoms near it can rearrange, but the best such structure that was found misses being stable by 0.22 eV where it comes nearest: one O atom nearby moves 1.0 Å, and then has 1 O at 1.42 Å, while 4 other O atoms move 0.5 to 0.9 Å.", "The following capture's numbers are only for information, and aren't settled, since one of its two states is never stable. At a charge of −3 the defect can capture an electron from the conduction-band bottom, which frees 1.99 eV. The atoms then move, by 2.6 amu^½ Å in mass-weighted distance, and give 1.07 eV to phonons, so the emission peaks at 0.92 eV. Of that relaxation, 0.31 eV is the correction for the cell's size, mostly for the ions' polarisation beyond it. The motion and its forces are only those within the cell. By the forces that set off that motion, the phonons' mean energy is 90 meV, and so the Huang–Rhys factor is 12. That makes the band 0.73 eV wide at half its height in the cold, and 0.75 eV at 300 K. The two states' parabolas cross 0.20 eV up, which is the classical barrier to capture without light. Any error in HSE06's gap passes into these energies. This capture is at the level (−3/−4), 2.15 eV above the valence-band top and 1.99 eV below the conduction-band bottom. That isn't among the levels above, since the state at a charge of −3 misses being stable by 0.37 eV where it comes nearest. In that state the hole traps itself. 63% of its orbital is on one O, with 28% in all on two more O nearby. The first O's bond to V, of 1.60 Å, lengthens by 0.10 Å. Farther out, one O at 2.70 Å moves most, by 0.16 Å.", "At a charge of 0 at least one starting structure didn't settle, or rearranged the whole cell, and is left out. At a charge of −2 or above, the vacancy's holes can bond the anions around it in many ways. So further starting structures brought those anions together, or moved one towards the empty site. The most promising new structures, if any, were also relaxed in r²SCAN, and count where it finds them clearly lower. A still lower one isn't ruled out.", "These further numbers aren't settled. A state at a charge of +2 isn't counted, since this method can't put a further, loosely held hole on the same footing as the trapped first one. If it is counted, then by r²SCAN's own states, at +4, +3, +2, +1, 0, −1, −2, −3 and −4, without the trapped one, the metastable (+3/+2) lies 1.85 eV above the valence-band top.", "The closed shell at a charge of −2 came out unstable beside a stable open one, from whose structure it wasn't started. So a lower form or spin of it may have been missed, and its energy and levels aren't settled. That charge may be the lowest in mid-gap, so the energy there isn't settled. There is only a bound on the energy at a charge of +2, so the levels on either side aren't settled.", "These numbers aren't settled, and are only for information. The charges that came out stable are +3, +1, 0, −1 and −4. With the Fermi level at the valence-band top, the formation energy came out at 7.57 eV or less at a charge of +2 and 11.86 eV at −2. A bound isn't a run's energy, but that of the next charge with a weakly bound carrier added. Counted from the valence-band top, the runs put the level (+3/+1) at 1.14 eV and the level (−1/−4) at 2.53 eV. In mid-gap the formation energy came out at 7.04 eV.", "With the Fermi level at the valence-band top, the formation energy is 14.54 eV at a charge of −3. By these runs that charge is never stable.", "The size correction reaches 2.6 eV, so the energy at a charge of −4 is less sure. Only the nearest neighbours are listed, so longer bonds may be left out. In such a compound of V, HSE06's gap may be too wide as well as too narrow, and the levels' depths err with it. The edges' error also passes into the formation energies of charged states, and of those with a shallow or localised carrier."]}, "run_times": {"this_property": ["Our DFT code, HSE06 single point with band energies (40 atoms, 3×3×3 k-mesh, bands at 1 k-point): 2.8 min on 32 vCPUs (AMD EPYC).", "Our DFT code, r²SCAN single point with band energies (40 atoms, 32 k-points, bands at 4 k-points): 17 s on 4 vCPUs (AMD EPYC 9R45).", "Our DFT code, r²SCAN DFPT Γ-point phonons, permittivity and Born charges with their ground state (40 atoms, 3×3×3 k-mesh, further k-points of its own for the field's response): 12 min on 4 vCPUs (Intel Xeon Platinum 8259CL).", "pydefect, finite-size charge corrections, 52 runs: 1 to 4 s each on 4 vCPUs, summing to 1.9 min.", "Its runs, timed or not, include those on the perfect crystal, and any on an element, but not those behind its hull of competing phases."]}}